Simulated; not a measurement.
{"step": "Pt(CH3)3(Cp)* → Pt(CH3)2(Cp)* + CH3*", "covered_by": "Pt*, 28 in the cell, or 17.7 a nm²", "abbreviations": {"Cp": "cyclopentadienyl, C5H5"}, "face": "PtSi(011)", "about": "Part of a network of reactions for the thermal atomic layer deposition of PtSi on itself. The slab was cut from the crystal at rev-vdW-DF2's lattice (a = 5.657, b = 3.626, c = 5.967 Å), and is 8.2 Å thick, with its lowest 50% of atoms held and Si outermost. In rev-vdW-DF2 it had the lowest surface energy of 37 endings of 9 low-index faces that aren't polar, each in its smallest cell, at chemical potentials midway between those of the film's equilibria with its two neighbouring solids. In rev-vdW-DF2's tests of this slab with Cl, CO and an adatom, a finer k-mesh than the energies' moved an energy of adsorption by up to 0.02 eV (1.4%), and more held layers by 0.11 eV (9.7%), where the percentages are of those energies' mean size.", "method": "Plane-wave PAW DFT in our DFT code. rev-vdW-DF2 made the structures and vibrations, from starts that learned potentials proposed, and r²SCAN+rVV10, optB88-vdW and RPBE are single points on those structures. optB88-vdW is close kin to rev-vdW-DF2, so their agreement shows little. RPBE has no dispersion, so it binds large fragments too weakly, to the slab and to each other. A star marks what is adsorbed. Energies are electronic, with no zero-point energy unless they say so. PET-MAD ran with D3 dispersion. The slab is Pt48Si48, with its lowest 48 atoms held, in a cell of 1.58 nm² by 30 Å, with a dipole correction. Its k-mesh is 2×2 shifted for structures and 2×2 shifted for energies, which are extrapolated from a Gaussian smearing of 0.2 eV. Each energy had a search for lower electronic states. rev-vdW-DF2's also tested for a magnet, and the other methods have spin only where it found one. In a bond or a structure the slab's atoms are marked (s) and the layer's (l), and z is from the slab's highest atom under the layer alone. Atoms count as bonded within 1.22 times the sum of their covalent radii plus 0.1 Å, and hollows of different stacking aren't told apart. Wavenumbers are with the slab held still, so by the reduced mass the stretch of a bond to one of its atoms is too low, by up to about half where that atom is much the lighter. The layer is held still too, so the stretch of a heavy atom's bond to one of its light atoms can be several times too low. The layer serves as the surface. Its atoms stay near their places in the lowest arrangement found in which all touch the slab, and none of the slab's moves by over about 1.8 Å. Each energy is taken against that layer alone. Whatever the equation names is added to the whole layer. Whether such a layer would form, or last at a process's temperature, isn't tested here. Each reactant and product is at its lowest found, in a cell of its own with the whole layer. But Pt(CH3)3(Cp)* was sought by landing the free molecule, so a lower form may lie behind a barrier. A path may pass through such a form, and the values still count from the given one.", "the_layer_alone_in_rev-vdW-DF2": {"copies_by_their_bonds": {"Pt to 1 Si": 14, "Pt to 1 Pt and 2 Si": 4, "Pt to 2 Pt and 1 Si": 4, "Pt to 1 Pt and 1 Si": 4, "Pt to 3 Pt and 2 Si": 2}, "contacts_of_bonding_length_between_copies": {"Pt–Pt": 84}, "it_rebuilds_the_face": "It moves atoms of the slab by up to about 1.1 Å."}, "search": "The learned potential PET-MAD began 18 scans and 40 guesses with the bonds half made, and refined the lowest. Another search began from a low pose of Pt(CH3)3(Cp)* that DFT had relaxed, and DFT also tried pulling that apart. DFT tried only the lowest few paths, and a lower one may exist. Moves between sites are taken to be faster than the step.", "known_errors": ["Against 15 barriers of small molecules on Ru, Rh, Ir and NiAl, derived from measurements (three are those of functionals that match molecular beams, one of them RPBE), the mean absolute error was 0.41 eV (46% of the mean size) in rev-vdW-DF2, 0.50 (55%) in r²SCAN+rVV10, 0.35 (39%) in optB88-vdW and 0.16 (18%) in RPBE. On average rev-vdW-DF2 put the 7 from the gas 0.56 eV (77%) too low, the 5 splittings on the surface 0.29 eV (31%) too low and the 3 recombinations 0.28 eV (22%) too high. In rev-vdW-DF2, 29 differences between them of over 0.2 eV (0.87 on average) were 58% off, and 86% had the right sign. So rev-vdW-DF2 missed our pass mark (0.2 eV and 25%, with differences under 50% off and 85% right in sign). RPBE met it. Trends between faces are barely tested. No measured case had a halogen, a precursor or a large ligand, or was on Mo or a silicide.", "In all 26 whole reactions that were checked against tabulated enthalpies (of metal halides, carbonyls and RuO₄), all four methods put the way from the gaseous precursor to the film too far uphill, by a mean 1.6 to 1.9 eV a molecule (47% to 57% of the mean size). Their spread doesn't show this error, and how it's shared among the steps is unknown.", "That check is of clean faces. Among spectators only two values were checked, water's binding among O on Ru and CO's barrier to burning among O on Rh (with 0.44 of a layer, against the measured 0.5), and the mean absolute error was 0.18 eV (20% of the mean size) in rev-vdW-DF2, 0.33 (37%) in r²SCAN+rVV10, 0.18 (21%) in optB88-vdW and 0.27 (30%) in RPBE. These are too few for a pass.", "A lower arrangement may exist. A fragment that is no step's reactant has seldom had such a start.", "Of 161 random states and tops on covered faces, a search twice as long from another seed found one lower by over 0.1 eV for 29 (18%), by 1.12 eV at most, and only a higher one for 25. It found one for 1 of the 2 that had none.", "In 14 random cases with no spin in the narrower cells, VASP's r²SCAN+rVV10 gave the saddles' heights over their two ends within 0.008 eV of this program's on average (1.0% of their mean size), and 0.04 eV at worst."], "outcome": "The top is a saddle that was converged on DFT's forces, with a negative curvature along its mode. DFT relaxations from its two sides gave the structures before and after it. Those could stop at 0.05 eV/Å, so either may be a shelf and no true minimum.", "top_above_the_reactants_eV": {"covered": {"rev-vdW-DF2": 0.75, "r²SCAN+rVV10": 0.9, "optB88-vdW": 0.74, "RPBE": 0.91, "range": "0.17 eV, 21% of their mean size (0.16 eV without RPBE)"}, "clean": {"rev-vdW-DF2": 0.38, "r²SCAN+rVV10": 0.42, "optB88-vdW": 0.36, "RPBE": 0.52}}, "top_above_the_free_molecule_eV": {"covered": {"rev-vdW-DF2": -1.13, "r²SCAN+rVV10": -1.28, "optB88-vdW": -1.31, "RPBE": 0.82, "range": "2.13 eV, 188% of their mean size (0.18 eV without RPBE)", "signs": "differ, but only by RPBE's"}, "clean": {"rev-vdW-DF2": -0.45, "r²SCAN+rVV10": -0.64, "optB88-vdW": -0.55, "RPBE": 0.64}}, "rise_of_the_top_from_the_clean_face_eV": {"rev-vdW-DF2": -0.69, "r²SCAN+rVV10": -0.64, "optB88-vdW": -0.76, "RPBE": 0.18, "range": "0.94 eV, 166% of their mean size (0.12 eV without RPBE)", "signs": "differ, but only by RPBE's"}, "rates": {"about": "By transition-state theory, at kT/h over the highest in free energy of the top and the two sides, with no tunnelling, diffusion or count of equivalent paths. Where two fragments meet, a constant is per site, and is to be multiplied by both coverages. The adsorbate's atoms vibrate harmonically on a rigid slab, with imaginary modes and those under 50 cm⁻¹ raised to that, which understates the entropy of what is loosely bound. They leave out the layer's own vibrations and the entropy of its arrangements. The products apart have no energy here, so no rise to them is counted.", "°C": [200, 300, 400], "forward": {"rev-vdW-DF2_zero_point_change_to_the_top_eV": -0.07, "rev-vdW-DF2_prefactor_over_the_top_at_300_°C_per_s": "1.6e+12", "log10_rate_constant_per_s": {"rev-vdW-DF2": [4.9, 6.2, 7.1], "r²SCAN+rVV10": [3.3, 4.9, 6.0], "optB88-vdW": [5.1, 6.3, 7.2], "RPBE": [3.2, 4.8, 6.0], "range": [1.9, 1.5, 1.2], "range_without_RPBE": [1.8, 1.4, 1.2]}}, "from_the_gas": {"about": "Of an ideal gas that is trapped at every collision, and then either leaves or takes this step, on 15 sites a nm².", "collisions_per_site_and_s_at_10_Pa": [4600.0, 4200.0, 3900.0], "log10_chance_per_collision": {"rev-vdW-DF2": [0.0, 0.0, 0.0], "r²SCAN+rVV10": [0.0, 0.0, 0.0], "optB88-vdW": [0.0, 0.0, 0.0], "RPBE": [-16.0, -14.5, -13.4], "range": [16.0, 14.5, 13.4], "range_without_RPBE": [0.0, 0.0, 0.0]}}}, "in_rev-vdW-DF2": {"apart": {"Pt(CH3)3(Cp)*": "Pt to 2 Pt; C to 1 Pt (×3)", "CH3*": "C to 1 Pt"}, "along_the_path": {"before": {"eV_against_the_top_on_the_structures_mesh": -0.74, "parting_Pt1–C6_Å": 2.09, "bonded": "Pt to 2 Pt; C to 1 Pt (×3)"}, "top": {"eV_against_the_top_on_the_structures_mesh": 0.0, "parting_Pt1–C6_Å": 2.43, "bonded": "Pt to 3 Pt; C to 1 Pt (×4)"}, "after": {"eV_against_the_top_on_the_structures_mesh": -1.0, "parting_Pt1–C6_Å": 3.77, "bonded": "Pt to 4 Pt; C to 1 Pt (×4)"}}, "at_the_top": {"bonds_to_the_slab_Å": {"Pt1–Pt(l)": [2.81, 2.9, 2.95], "C6–Pt(l)": [2.17], "C18–Pt(l)": [2.23], "C20–Pt(l)": [2.19], "C22–Pt(l)": [2.13]}, "own_bonds_Å": {"Pt1–C2": 2.1, "Pt1–C6": 2.43, "Pt1–C10": 2.1, "Pt1–C14": 2.26, "Pt1–C16": 2.44, "C14–C16": 1.42, "C16–C18": 1.45, "C18–C20": 1.43, "C14–C22": 1.49, "C20–C22": 1.49}, "bader_charge_e": 0.14, "bader_charges_e": {"Pt1": 0.32, "C2": -0.12, "C6": -0.21, "C10": -0.07, "C14": -0.05, "C16": -0.08, "C18": -0.06, "C20": -0.08, "C22": -0.05}, "work_function_eV": {"the_layer_alone": 5.58, "with_it": 4.55}, "wavenumbers_cm-1": "349i 49 64 83 89 130 142 148 171 180 200 237 261 272 288 340 353 361 366 498 514 531 565 620 706 743 773 777 781 807 817 824 842 863 898 908 934 960 1010 1033 1058 1132 1167 1220 1226 1243 1299 1317 1337 1360 1383 1386 1393 1424 1433 2582 2851 2946 2977 2980 3001 3008 3024 3038 3058 3090 3109 3122 3133", "structure_Å": "Pt1 0.00 0.00 4.27; C2 2.05 -0.37 3.98; H3 2.54 -0.72 4.90; H4 2.51 0.58 3.65; H5 2.17 -1.14 3.20; C6 -0.21 -2.41 4.49; H7 -0.71 -2.36 5.46; H8 0.88 -2.51 4.57; H9 -0.53 -3.39 4.01; C10 0.66 -0.15 6.25; H11 1.13 -1.13 6.41; H12 -0.22 -0.06 6.91; H13 1.38 0.65 6.47; C14 -1.07 1.76 5.19; H15 -0.44 2.02 6.04; C16 -2.11 0.78 5.21; H17 -2.28 0.05 5.99; C18 -3.09 1.13 4.19; H19 -4.09 0.71 4.15; C20 -2.67 2.34 3.56; H21 -3.33 3.03 3.03; C22 -1.35 2.75 4.12; H23 -1.20 3.82 4.36; Pt(l) -2.01 0.68 2.29; Pt(l) 0.12 2.29 2.65; Pt(l) -1.40 -2.08 2.71"}}, "notes": ["Pt(CH3)3(Cp)* is bound differently on the clean face (C to 1 Si), so the two faces' values are of unlike states.", "The two faces' tops are bound in unlike ways, so their difference includes a change of path."], "doubts": ["Some of these results are doubtful; see the notes after them."], "notes_on_the_results": {"doubts": ["In rev-vdW-DF2 1 of 5 starts of Pt(CH3)3(Cp)* didn't stay as they were. The lowest of those became Pt(CH3)3* + (Cp)*, 0.19 eV above the given state, which may be short-lived.", "The top moves an atom of the slab or the layer by 0.91 Å, so it doesn't simply lie on the face as that was cut."]}, "run_times": ["a search for a fragment's layers with the learned potential PET-MAD (128 atoms): 9,086 s on 16 vCPUs (AMD EPYC).", "anneals by molecular dynamics, and relaxations with a learned potential, and not DFT (124 atoms): 121 s on one shared H100.", "relaxations with a learned potential, and not DFT (124 atoms): 1 s on one shared H100.", "rev-vdW-DF2 relaxation of a slab in our DFT code, 5 runs (124 atoms): 258 to 484 s each on 16 vCPUs (AMD EPYC, AMD EPYC 9755).", "rev-vdW-DF2 single point on a slab in our DFT code, with a search for lower electronic states, 4 runs (124 to 147 atoms): 56 to 659 s each on 16 vCPUs (AMD EPYC).", "a search for a fragment's poses with the learned potential PET-MAD (147 atoms): 1,866 s on 16 vCPUs (Intel Xeon).", "a search for a step's saddles with the learned potential PET-MAD, 2 runs (147 atoms): 2,610 to 2,848 s each on 16 vCPUs (AMD EPYC).", "rev-vdW-DF2 search for a saddle and its ends in our DFT code, with the learned potential PET-MAD choosing the steps, 3 runs (147 atoms): 4,873 to 13,278 s each on 16 vCPUs (AMD EPYC, Intel Xeon).", "r²SCAN+rVV10 single point on a slab in our DFT code, with a search for lower electronic states, 2 runs (124 to 147 atoms): 268 to 478 s each on 16 vCPUs (AMD EPYC, Intel Xeon 6975P-C).", "optB88-vdW single point on a slab in our DFT code, with a search for lower electronic states, 2 runs (124 to 147 atoms): 118 to 161 s each on 16 vCPUs (Intel Xeon).", "RPBE single point on a slab in our DFT code, with a search for lower electronic states, 2 runs (124 to 147 atoms): 90 to 224 s each on 16 vCPUs (Intel Xeon).", "a run of our DFT code that needed more memory, 4 runs (147 atoms): 253 to 477 s each on 16 vCPUs (AMD EPYC, Intel Xeon, Intel Xeon 6975P-C).", "rev-vdW-DF2 force constants of an adsorbate by finite differences in our DFT code, 4 runs (147 atoms): 1,086 to 3,938 s each on 32 vCPUs (AMD EPYC, AMD EPYC 9755, Intel Xeon)."]}